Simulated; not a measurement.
{"formula": "CaTaO2N", "space_group": "P2_1/c", "property": "spin–orbit splittings at the band edges", "method": {"name": "r²SCAN with spin–orbit coupling", "program": "dft", "known_error": "In our tests on 11 semiconductors with no atom heavier than tellurium, r²SCAN's split-off energies were typically 5% under the measured ones (in Carrier and Wei, arXiv:cond-mat/0403409), while its gaps are usually too narrow, and its spin splittings have had only one test against measurement (Sakano et al., arXiv:1205.3005)."}, "notes": ["The bands, and so the gap, were made self-consistent with spin–orbit coupling, with no atom moved.", "The crystal has an inversion, which with time reversal keeps every level twofold, so no band's spins are split.", "The remaining notes are on the crystal's structure and ground state.", "The gap in r²SCAN is typically 20 to 30% too narrow, by our tests."], "caution": "The crystal's structure or ground state is in some doubt; see the notes after the results.", "structure": {"cell": {"a": 5.529, "b": 5.638, "c": 9.563, "beta": 125.09}, "sites": [["Ca", "4e", 0.2336, 0.0406, 0.7465], ["Ta", "2a", 0, 0, 0], ["Ta", "2d", 0.5, 0, 0.5], ["O", "4e", 0.236, 0.7146, 0.4501], ["O", "4e", 0.34, 0.0224, 0.2503], ["N", "4e", 0.1708, 0.2159, 0.4559]], "relaxed_in": "r²SCAN", "starting_structure": "a calculated one from the Alexandria database"}, "values": {"r²SCAN_gap_without_the_coupling_eV": 1.59, "r²SCAN_gap_with_the_coupling_eV": 1.49, "valence_top_at": "Γ", "conduction_bottom_at": "Γ", "valence_spin_splitting_meV": 0, "valence_spin_splitting_coefficient_α_eV_Å": 0, "conduction_spin_splitting_meV": 0, "conduction_spin_splitting_coefficient_α_eV_Å": 0}, "measured": ["Measured on CaTaO2N (orthorhombic perovskite, Pnma): band gap 2.47 eV (powder, UV-vis diffuse reflectance).", "Measured on CaTaO2N (perovskite, Pnma): optical gap 2.4 eV (powder, 298 K, diffuse reflectance onset)."], "ground_state": {"method": "r²SCAN", "program": "dft", "energy_above_hull_meV_per_atom": 51, "magnetic_order": "none"}, "notes_on_the_results": {"notes": ["Without the coupling, the conduction edge at Γ has three levels within 63 meV. With it, the second pair of levels there lies 45 meV higher than the first, and the third 262 meV higher. The closest fit to one threefold level has a split-off energy of 234 meV, with the reverse of the coupling's sign in p orbitals. That doesn't count as a value, since without the coupling another level lies 349 meV higher, and the coupling here may be strong enough to mingle the two.", "Without the coupling, the valence edge isn't a threefold level that lies clear of the other bands, so it gets no split-off energy.", "The remaining notes are on the crystal's structure and ground state.", "Another structure of this formula, one from the Materials Project in space group Pmc2_1, lies 50 meV per atom below the crystal."]}, "run_times": {"this_property": ["r²SCAN+SOC single point with band energies (20 atoms, 36 k-points, with a search for the band edges over many further k-points): 13 s on 16 vCPUs (AMD EPYC)."]}}